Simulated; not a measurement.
{"formula": "Cu3Mn2F12·12H2O", "space_group": "P-1", "property": "magnetic ground state among collinear orders", "method": {"name": "r²SCAN+U (U = 3 eV on Cu and 1.7 eV on Mn)", "program": "dft", "known_error": "On oxides and halides with a U in our tests, it told rightly whether a magnet has a net moment or is an antiferromagnet in 158 of 184, missed measured ordered moments by 0.3 μB on average, and gave an order to 10 of 11 that really have none. Its competing phases and elements may have used one too. Put on one zero, their energies agreed within 0.13 meV per atom in nine of ten, but about one magnetic run in fifty ended in another state."}, "notes": ["The moments are spins alone, and a site's is that within a sphere whose radius is about 0.4 of its atom's shortest bond.", "A label such as Cu1 counts that element's sites, in the structure's order.", "In our tests on ten oxides and oxychlorides of divalent Cu, the gap in r²SCAN with a U missed measured ones by 0.4 eV on average, and was from 1.0 too narrow to 0.4 too wide.", "Where Cu is beyond divalent, the gap and the moments can be false: r²SCAN with a U gave both to LaCuO₃, whose films are paramagnetic metals (Wang et al., arXiv:2504.07369, 2025)."], "caution": "Some of these results are doubtful; see the notes after them.", "values": {"magnetic_order": "ferrimagnetic", "kind_of_order_is_decided_in_this_method": false, "net_moment_μB_per_formula_unit": 5.0, "magnetisation_T": 0.13, "site_moments_μB": {"Cu1": -0.78, "Cu2": -0.78, "Cu3": -0.78, "Mn1": 3.27, "Mn2": 3.29, "F1": 0.04, "F6": 0.04}, "list_of_orders": [{"order": "the ground state's order (spins opposed in all of the Cu1–Mn1 pairs at 3.74 Å, all of the Cu2–Mn1 pairs at 3.75 Å, all of the Cu3–Mn1 pairs at 4.03 Å, all of the Cu3–Mn2 pairs at 5.17 Å and all of the Cu1–Mn2 pairs at 5.48 Å)", "energy_meV_per_magnetic_atom": -1.5}, {"order": "spins opposed in all of the Cu1–Mn1 pairs at 3.74 Å, half of the Cu2–Mn1 pairs at 3.75 Å, half of the Cu3–Mn1 pairs at 4.03 Å, half of the Cu3–Mn2 pairs at 5.17 Å and all of the Cu1–Mn2 pairs at 5.48 Å", "energy_meV_per_magnetic_atom": -1.3}, {"order": "spins opposed in all of the Cu1–Mn1 pairs at 3.74 Å, half of the Cu2–Mn1 pairs at 3.75 Å, half of the Cu3–Mn1 pairs at 4.03 Å, half of the Cu3–Mn2 pairs at 5.17 Å and none of the Cu1–Mn2 pairs at 5.48 Å", "energy_meV_per_magnetic_atom": -1.3}, {"order": "parallel spins", "energy_meV_per_magnetic_atom": 0}]}, "structure": {"cell": {"a": 7.49, "b": 7.492, "c": 8.068, "alpha": 89.55, "beta": 87.94, "gamma": 87.23}, "sites": [["Cu", "1a", 0, 0, 0], ["Cu", "1e", 0.5, 0.5, 0], ["Cu", "1f", 0.5, 0, 0.5], ["Mn", "1d", 0.5, 0, 0], ["Mn", "1g", 0, 0.5, 0.5], ["O", "2i", 0.0273, 0.24, 0.0983], ["O", "2i", 0.0754, 0.0956, 0.7833], ["O", "2i", 0.2483, 0.9626, 0.4497], ["O", "2i", 0.2538, 0.5087, 0.9108], ["O", "2i", 0.4255, 0.596, 0.2158], ["O", "2i", 0.4804, 0.2453, 0.4149], ["H", "2i", 0.0163, 0.2103, 0.754], ["H", "2i", 0.026, 0.2342, 0.2231], ["H", "2i", 0.1395, 0.2907, 0.0626], ["H", "2i", 0.2067, 0.1074, 0.7719], ["H", "2i", 0.167, 0.0682, 0.4358], ["H", "2i", 0.1787, 0.8784, 0.5153], ["H", "2i", 0.1691, 0.6105, 0.9322], ["H", "2i", 0.2555, 0.492, 0.7901], ["H", "2i", 0.2966, 0.6035, 0.2444], ["H", "2i", 0.3955, 0.3289, 0.4726], ["H", "2i", 0.4522, 0.2477, 0.2968], ["H", "2i", 0.4717, 0.7163, 0.2303], ["F", "2i", 0.0109, 0.2359, 0.4088], ["F", "2i", 0.088, 0.5867, 0.2939], ["F", "2i", 0.2284, 0.4586, 0.5766], ["F", "2i", 0.282, 0.9047, 0.0333], ["F", "2i", 0.4121, 0.2207, 0.0987], ["F", "2i", 0.4195, 0.1035, 0.7664]], "relaxed_in": "r²SCAN+U (U = 3 eV on Cu and 1.7 eV on Mn)", "starting_structure": "a measured one from the Crystallography Open Database"}, "ground_state": {"method": "r²SCAN+U", "program": "dft", "energy_above_hull_meV_per_atom": 0}, "notes_on_the_results": {"notes": ["By their coarse meshes of k-points, the list's energies can be several meV off.", "The magnetic order is undecided, since the lowest states are too close to rank with confidence. One of them has opposed spins and no net moment, and the values are for another. Spins are opposed in all of the Cu1–Mn1 pairs at 3.75 Å and in all of the Cu2–Mn1 pairs at 3.75 Å.", "This is the lowest state found from 24 collinear starts. The list's distances and energies, per Cu or Mn atom, are from rougher runs with fewer k-points, on the structure relaxed from parallel spins. With the two compared states relaxed and with the full k-points, this state lies 1.5 meV per Cu or Mn atom below parallel spins. The gap depends on the order: in r²SCAN+U and on the same k-points, another state, with opposed spins and no net moment, has a gap that is 0.13 eV wider. The list leaves out further states, from −1.2 up.", "The electrons with a U may settle in several states, and this is the lowest that a search found in this cell."]}}